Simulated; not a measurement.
{"formula": "Ba6Re2ON6", "space_group": "R-3", "property": "lattice thermal conductivity", "of": {"temperature_K": 300}, "method": {"name": "the phonons' Boltzmann equation with three-phonon, four-phonon and isotope scattering but none by electrons, and wave-like tunnelling between branches, on forces from r²SCAN", "program": "The DFT code, phono3py 4.13 and FourPhonon 1.3, with our own scripts for the force constants", "known_error": "In our test on six metals, against the lattice's part in published calculations that have the electrons' scattering, three came within 15% and three were about 2 to 4 times too high, and four carbides and nitrides that we checked for their high values were 4 to 9 times too high."}, "notes": ["The crystal is taken as perfectly ordered, and any mixing of its elements on one kind of site, as in a solid solution, would usually lower the conductivity, and greatly if their masses differ widely.", "The conductivity is a mean over directions, for the perfect lattice as it is at 0 K, whether or not that survives to this temperature.", "The force constants were fitted to the forces in 92 randomly displaced supercells, without the long-range forces of Born charges, which need a gap.", "In r²SCAN the crystal has no gap, or one of under 0.1 eV. Heat that electrons carry, which is most of a good metal's, is left out, and so is their scattering of phonons. In our test, InAs, InSb and black phosphorus, whose calculated gaps are under 0.1 eV, came within 13% of their measured conductivities. Cu, TiC and θ-TaN came within 15% of the lattice's part in published calculations that have that scattering, but W was 4 times as high. Al was about 2 to 3.5 times as high as published even without it. TiN, HfN, TaC and NbC, which were checked for their high values, were 4 to 9 times as high as published lattice parts.", "The strongest bonds set the cubic forces' share, which says little of a loosely held atom.", "The carriers' medians are weighted by the heat that each mode carries, and that of the free path needn't be the product of the other two. These medians follow whichever modes still carry the heat, so more scattering can raise them.", "Branches are counted from the lowest at each wavevector.", "The phonons' mesh has 441 wavevectors, and a listed mode's share of the heat is that of all its equivalent wavevectors together. The modes nearest Γ also stand for the longer waves that the mesh misses, so their shares, and those of the lowest frequencies, depend on the mesh.", "Tunnelling between branches is in the conductivity, and is left out of the shares of the heat and of the medians.", "The heat capacity and the diffusivity too are the vibrations' alone.", "The supercells' electrons are smeared by 0.2 eV, which weakens any anomaly that comes from the Fermi surface.", "Wavevectors q are in the reciprocal axes of the conventional cell.", "The values leave out spin–orbit coupling."], "caution": "Some of these results are doubtful; see the notes after them.", "structure": {"cell": {"a": 8.131, "c": 17.414}, "sites": [["Ba", "18f", 0.0152, 0.4311, 0.7483], ["Re", "6c", 0, 0, 0.2502], ["O", "3a", 0, 0, 0], ["N", "18f", 0.0058, 0.2253, 0.2486]], "relaxed_in": "r²SCAN", "starting_structure": "a calculated one from the Materials Project"}, "values": {"conductivity_W_per_m_K": 1.6, "conductivity_by_axis_W_per_m_K": {"a": 1.8, "b": 1.8, "c": 1.2}, "isotopically_pure_conductivity_W_per_m_K": 1.6, "conductivity_in_100_nm_grains_W_per_m_K": 1.2, "conductivity_by_axis_within_one_100_nm_grain_W_per_m_K": {"a": 1.3, "b": 1.3, "c": 0.91}, "frequency_below_which_heat_is_carried_in_100_nm_grains_cm-1": {"50%": 42, "90%": 96}, "percent_of_heat_by_the_lowest_three_branches_in_100_nm_grains": 77, "lattice_thermal_diffusivity_mm2_per_s": 0.96, "isochoric_heat_capacity_MJ_per_m3_K": 1.62, "heat_carriers": {"median_free_path_nm": 23, "median_speed_km_per_s": 1.9, "median_lifetime_ps": 10, "percent_of_heat_capacity_that_carries_half_the_heat": 0.83}, "frequency_below_which_heat_is_carried_cm-1": {"50%": 35, "90%": 82}, "percent_of_heat_by_frequency_cm-1": {"0 to 20": 17, "20 to 40": 40, "40 to 60": 27, "60 to 80": 5, "80 to 100": 4, "100 to 120": 3, "over 120": 4}, "percent_of_heat_by_branch": {"1": 29, "2": 29, "3": 25, "4": 1, "5": 1, "6": 0, "7 to 45": 15}, "modes_that_carry_the_most_heat": [{"branch": 3, "at": "q = (1/7, 0, 0)", "equivalent_wavevectors": 6, "frequency_cm-1": 28, "speed_km_per_s": 4.0, "lifetime_ps": 19, "percent_of_heat": 6.7}, {"branch": 2, "at": "q = (1/7, 0, 0)", "equivalent_wavevectors": 6, "frequency_cm-1": 16, "speed_km_per_s": 2.4, "lifetime_ps": 43, "percent_of_heat": 5.4}, {"branch": 1, "at": "q = (1/7, 0, 0)", "equivalent_wavevectors": 6, "frequency_cm-1": 12, "speed_km_per_s": 1.9, "lifetime_ps": 64, "percent_of_heat": 5.0}, {"branch": 3, "at": "q = (1/7, 0, 1/3)", "equivalent_wavevectors": 6, "frequency_cm-1": 35, "speed_km_per_s": 3.7, "lifetime_ps": 14, "percent_of_heat": 3.6}, {"branch": 3, "at": "q = (0, 1/7, 1/3)", "equivalent_wavevectors": 6, "frequency_cm-1": 33, "speed_km_per_s": 3.4, "lifetime_ps": 16, "percent_of_heat": 3.6}, {"branch": 2, "at": "q = (0, 1/7, 1/3)", "equivalent_wavevectors": 6, "frequency_cm-1": 22, "speed_km_per_s": 2.4, "lifetime_ps": 24, "percent_of_heat": 2.5}, {"branch": 1, "at": "q = (1/7, 0, 1/3)", "equivalent_wavevectors": 6, "frequency_cm-1": 18, "speed_km_per_s": 2.0, "lifetime_ps": 26, "percent_of_heat": 2.0}, {"branch": 1, "at": "q = (0, 0, 1/3)", "equivalent_wavevectors": 2, "frequency_cm-1": 12, "speed_km_per_s": 1.8, "lifetime_ps": 66, "percent_of_heat": 1.6}], "heat_capacity_weighted_anharmonic_linewidth_percent_of_frequency": 4.6, "cubic_forces_at_classical_thermal_displacements_percent_of_harmonic": 24, "four_phonon_percent_of_heat_carrying_phonons_scattering": 9, "tunnelling_percent_of_conductivity": 11}, "ground_state": {"method": "r²SCAN", "program": "dft", "energy_above_hull_meV_per_atom": 2, "magnetic_order": "none", "kind_of_order_is_decided_in_this_method": false}, "notes_on_the_results": {"notes": ["The conductivity would be 10% higher without four-phonon scattering, and unchanged in the relaxation-time approximation.", "Our own correction for the longest sound waves, which phono3py's mesh samples poorly, gives 14% of the conductivity.", "The grains' walls are taken to scatter every phonon. The conductivity in grains includes 0.17 W/(m K) of tunnelling, which was calculated again with the walls' scattering added to the modes' widths. The values by axis within one grain include tunnelling.", "Tunnelling isn't calculated again for the mean values without four-phonon scattering and with one isotope of each element, but is held at 0.17 W/(m K).", "By the fitted force constants, the lowest optical mode at Γ is 58 cm⁻¹, with 92% of its kinetic energy on Ba; and the lowest mode of the waves that double the cell, at q = (1/2, 0, 1/2), is 41 cm⁻¹, moving the atoms mostly along c, with 75% of its kinetic energy on Ba and 19% on Re. A mode can be low because its atoms are heavy, so these shares needn't show which atom is held most loosely.", "At 300 K its phonons are strongly damped. Heat then also shifts their frequencies, which is left out, and can change the value by a third or more.", "A separate calculation of its harmonic spectrum, by frozen waves, found no imaginary mode at its own wavevectors.", "The remaining notes are on the crystal's structure and ground state.", "No moments are counted, by the atomic spheres and the net moment, but the run that gives the ground state's energy is spin-polarised, which the real crystal may not be. Its spin density's absolute value adds up to 0.08 μB per atom. Other results here may be for a state without spin. A rougher run with a net moment of 2 μB held in the primitive cell lay 9.1 meV per atom lower, so a state with moments probably lies lower.", "The ground state's Fermi level lies about 0.3 eV above a gap of about 2.3 eV, with 2 electrons between them for every 15 atoms."]}, "run_times": {"this_property": ["Drawing of randomly displaced supercells: 1 s on 4 vCPUs (AMD EPYC).", "r²SCAN single point, 96 runs: from 20 s (60 atoms, 9 k-points) to 2.5 min (75 atoms, 40 k-points) on 16 vCPUs (AMD EPYC), summing to 72 min.", "phono3py and FourPhonon, phonon Boltzmann transport with three-phonon scattering and randomly sampled four-phonon processes, after a fit of force constants to given forces (15 atoms, 441 three-phonon q-points): 3.4 min on 16 vCPUs (AMD EPYC).", "Together these used 20 vCPU-hours."]}}